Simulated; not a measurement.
{"formula": "Zr2ZnIn3", "space_group": "Cmmm", "property": "orbital make-up of the electronic states", "method": {"name": "r²SCAN, with Löwdin's projections of the states", "program": "our DFT code", "known_error": "In our tests on 61 crystals, our DFT code and VASP agreed within 0.05 eV on a centre and 1 point on a share nine times in ten, but another choice of orbitals often changes a share by 10 to 60% of itself, and typically moves a centre by 0.1 eV, or by 0.3 for an early metal's d and 0.7 for a metal's p."}, "notes": ["Our DFT code projects the states on free atoms' orbitals, made orthogonal by Löwdin's method, and our own script averages over energy, so counts and shares are approximate.", "A shell's centre is the mean energy of the middle 80% of its filled states, over all its element's atoms, and its marks are the means around their 10% and 90% points. Its count includes its share of the bonds, so a formally empty shell has one too.", "In our tests against measurement (in arXiv:1505.05245 and arXiv:2007.11150), r²SCAN put the d states of Zn and Cd 1.6 to 3.2 eV too high.", "Energies are from the Fermi level, and states are counted down to −17 eV. A shell may have gaps between its marks, so its centre is a mean and needn't be a level. Weight in a distant band can pull a mark far out, and the centre too.", "Densities of states are of both spins, and are converged to about 5%, except beside narrow peaks and in dips. Those at the Fermi level are averaged over about 0.1 eV, so beside a steep edge they take in its tail.", "The rest of the states lies in shells that aren't named, such as most elements' outer s, or in no orbital, as between the atoms. Most metals' empty p shells aren't projected on, so their neighbours' counts and shares take in part of that weight.", "These states are calculated without spin–orbit coupling, which would split In 5p."], "values": {"filled_shells": {"Zr 4d": {"electrons_per_atom": 3.3, "centre_eV": -1.8, "lower_mark_eV": -5.2, "upper_mark_eV": -0.4}, "Zn 3d": {"electrons_per_atom": 10.0, "centre_eV": -7.48, "lower_mark_eV": -7.6, "upper_mark_eV": -7.3}, "In 5s": {"electrons_per_atom": 1.1, "centre_eV": -6.05, "lower_mark_eV": -8.6, "upper_mark_eV": -2.6}, "In 5p": {"electrons_per_atom": 2.3, "centre_eV": -3.12, "lower_mark_eV": -7.1, "upper_mark_eV": -0.9}}, "states_at_the_fermi_level_per_eV_per_atom": 0.41, "mean_states_per_eV_per_atom_in_ranges_from_the_fermi_level": {"−1.5 to 0 eV": 0.59, "−0.3 to 0 eV": 0.4, "0 to 0.3 eV": 0.42, "0 to 1.5 eV": 0.42}, "shares_at_the_fermi_level_percent": {"Zr 4d": 68, "In 5p": 21, "In 5s": 3, "the rest": 8}, "states_at_the_fermi_level_per_eV_per_atom_of_its_element": {"Zr 4d": 0.84, "Zn 3d": 0.008, "In 5s": 0.023, "In 5p": 0.17}}, "structure": {"cell": {"a": 4.272, "b": 13.399, "c": 4.367}, "sites": [["Zr", "4i", 0, 0.3438, 0], ["Zn", "2c", 0.5, 0, 0.5], ["In", "2a", 0, 0, 0], ["In", "4j", 0, 0.1701, 0.5]], "relaxed_in": "r²SCAN", "starting_structure": "a calculated one from the Alexandria database"}, "ground_state": {"method": "r²SCAN", "program": "our DFT code", "energy_above_hull_meV_per_atom": 3, "magnetic_order": "none"}, "notes_on_the_results": {"notes": ["Within 1.5 eV of the Fermi level the density of states, per eV and atom and averaged over about 0.1 eV, is highest (0.89) at the lower end of that range. Within 1.5 eV of the Fermi level it is lowest (0.25) at +0.60 eV."]}, "run_times": {"this_property": ["Our DFT code, r²SCAN single point with density of states (6 atoms, 648 k-points, 3,840-point k-mesh for the density of states): 23 s on 16 vCPUs (AMD EPYC)."]}}